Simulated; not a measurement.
{"formula": "NiCu3", "space_group": "Imm2", "property": "electric field gradients and quadrupole couplings", "method": {"name": "r²SCAN", "program": "our DFT code", "known_error": "In our tests on 74 crystals, 83 quadrupole couplings of various elements lay typically 10% from the measured ones, and within 25% four times in five, though small ones can be far off."}, "notes": ["The gradients are for atoms at rest. Vzz is the tensor's principal value of largest size. A coupling is the size of eQVzz/h, for the isotope's tabulated quadrupole moment Q (Stone, IAEA, INDC(NDS)-0833, 2021). A site's number counts its element's sites in the structure's order.", "The gradient at Ni is less sure than the known error says. In our repeats of gradients over 0.3 × 10²¹ V/m² that passed our other checks, our DFT code's and VASP's sizes differed by over a quarter at 17 of 48 sites of Ni and 12 of 44 of Ir, against 4% of all others."], "caution": "Some of these results are doubtful; see the notes after them.", "values": {"sites": {"Ni": {"Vzz_1e21_V_per_m2": -0.45, "asymmetry": 0.31, "isotope": "61Ni", "quadrupole_coupling_size_MHz": 1.75, "highest_NQR_line_MHz": 0.889}, "Cu1": {"Vzz_1e21_V_per_m2": -0.92, "asymmetry": 0.13, "Vzz_axis": "along c", "isotope": "63Cu", "quadrupole_coupling_size_MHz": 4.92, "highest_NQR_line_MHz": 2.46}, "Cu2": {"Vzz_1e21_V_per_m2": -1.2, "asymmetry": 0.0, "Vzz_axis": "towards a neighbouring Ni", "isotope": "63Cu", "quadrupole_coupling_size_MHz": 6.38, "highest_NQR_line_MHz": 3.19}}}, "structure": {"cell": {"a": 2.499, "b": 8.241, "c": 4.329}, "sites": [["Ni", "2a", 0, 0, 0], ["Cu", "2b", 0, 0.5, 0.0012], ["Cu", "4d", 0, 0.2517, 0.6658]], "relaxed_in": "r²SCAN", "starting_structure": "a calculated one from the Alexandria database"}, "ground_state": {"method": "r²SCAN", "program": "our DFT code", "energy_above_hull_meV_per_atom": 39, "magnetic_order": "none"}, "notes_on_the_results": {"notes": ["By Löwdin's projections, Cu1's d orbitals hold 9.78 electrons, and dxy + dx²−y² − (dxz + dyz)/2 − dz² is +0.02, with z along the axis of Vzz; Cu2's d orbitals hold 9.79 electrons, and dxy + dx²−y² − (dxz + dyz)/2 − dz² is +0.01, with z along the axis of Vzz. These counts move charge from anions to cations, so they compare only between sites with like neighbours, and to about 0.03 electron. A positive imbalance makes Vzz more positive, but uneven p orbitals, which aren't counted, often outweigh it.", "At Ni, a coarser mesh of k-points may change the gradient by up to a quarter, or by 0.04 × 10²¹ V/m² where it is small.", "The remaining notes are on the crystal's structure and ground state.", "Another structure of this formula, one built by analogy with a form of PdCu₃, in space group P4/mmm, lies 14 meV per atom below the crystal."]}, "run_times": {"this_property": ["Our DFT code, r²SCAN single point with electric field gradients, 2 runs (4 atoms): 25 s (10,000 k-points) and 75 s (24,000 k-points) on 16 vCPUs (AMD EPYC).", "Our DFT code, r²SCAN single point (4 atoms, 5,184 k-points): 68 s on 4 vCPUs (AMD EPYC).", "Together these used 31 vCPU-minutes."]}}